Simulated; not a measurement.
{"formula": "Mg2CuIn", "space_group": "I4/mmm", "property": "Bader charges", "method": {"name": "r²SCAN, with Bader's analysis of the density", "program": "our DFT code", "known_error": "In our tests on over 100 crystals, our DFT code's and VASP's mean charges of an element differed by 0.01 e in the median, and by about 0.3 e at most, in perchlorates, where our DFT code's match a calculation with all the electrons."}, "notes": ["A Bader charge is not an oxidation state: in a salt it's usually smaller, and in an alloy it also counts how the atoms share the space.", "Our own script averages the atoms' charges, and gives any maximum of the density on a bond between two like atoms of a non-metal or metalloid to those atoms.", "Electrons between the atoms, as in an electride, count as an atom's unless the density has a maximum there."], "values": {"mean_charges_e": {"Mg": 1.51, "Cu": -1.28, "In": -1.73}, "mean_basin_volumes_Å3": {"Mg": 6.8, "Cu": 25.6, "In": 35.6}}, "structure": {"cell": {"a": 4.29, "c": 8.126}, "sites": [["Mg", "4d", 0, 0.5, 0.25], ["Cu", "2a", 0, 0, 0], ["In", "2b", 0, 0, 0.5]], "relaxed_in": "r²SCAN", "starting_structure": "a calculated one from the Alexandria database"}, "ground_state": {"method": "r²SCAN", "program": "our DFT code", "energy_above_hull_meV_per_atom": 97, "magnetic_order": "none"}, "run_times": {"this_property": ["Our DFT code, r²SCAN single point with Bader charges (4 atoms, 15×15×15 k-mesh): 24 s on 4 vCPUs (Intel Xeon)."]}}